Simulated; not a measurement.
{"formula": "Li6Si2O7", "space_group": "P-42_1m", "property": "Seebeck coefficient against doping and temperature", "of": {"carriers": "holes"}, "method": {"name": "Boltzmann equation at a constant relaxation time, on HSE06's bands with spin–orbit coupling, as our own script fitted them to its levels and r²SCAN's", "program": "The DFT code and BoltzTraP2 26.3.1", "known_error": "In our only tests with gaps over 1 eV in r²SCAN, on three oxides and TiCoSb, whose gaps reach 2.2 eV, it fell short of all 14 measured coefficients, typically by a third."}, "notes": ["BoltzTraP2 interpolated the bands from 63 k-points that symmetry leaves distinct, and misses further points near the edges by about 3 meV.", "Each mass is that of one parabolic band with as many holes and the same conductivity or Seebeck coefficient.", "The values without an axis are for grains of all orientations side by side.", "While one sign of carrier conducts, the coefficient depends on how the relaxation time changes with energy, and not on its length. The second set of values has scattering in proportion to the density of states, which in doped crystals missed measurements by more, nearly always falling short, and sometimes had the wrong sign.", "Doping only moves the Fermi level in the static crystal's bands, which is crude at 10²¹ per cm³. Phonon drag and polarons are left out, and whether the crystal can be so doped or so heated isn't calculated.", "The remaining notes are on the crystal's structure and ground state.", "The gap in r²SCAN is typically 20 to 30% too narrow, by our tests."], "caution": "Some of these results are doubtful; see the notes after them.", "structure": {"cell": {"a": 7.693, "c": 4.83}, "sites": [["Li", "4e", 0.1109, 0.6109, 0.1854], ["Li", "8f", 0.0827, 0.136, 0.2036], ["Si", "4e", 0.3558, 0.8558, 0.3212], ["O", "2c", 0, 0.5, 0.8157], ["O", "4e", 0.3692, 0.8692, 0.656], ["O", "8f", 0.0985, 0.1635, 0.7897]], "relaxed_in": "r²SCAN", "starting_structure": "a measured one from the Crystallography Open Database"}, "values": {"net_doping_per_cm3": [1e+18, 1e+19, 1e+20, 1e+21], "seebeck_coefficient_microvolt_per_K": {"300 K": [786, 588, 390, 194], "600 K": [848, 650, 452, 254], "900 K": [883, 684, 486, 288]}, "seebeck_coefficient_with_scattering_by_density_of_states_microvolt_per_K": {"300 K": [745, 547, 350, 165], "600 K": [830, 632, 434, 238], "900 K": [876, 678, 479, 283]}, "seebeck_coefficient_by_axis_microvolt_per_K": {"a": {"300 K": [770, 572, 374, 177], "600 K": [844, 645, 447, 251], "900 K": [889, 691, 493, 296]}, "c": {"300 K": [798, 600, 402, 206], "600 K": [851, 653, 455, 256], "900 K": [878, 680, 482, 283]}}, "conductivity_over_relaxation_time_1e18_per_ohm_m_s": {"300 K": [0.0033, 0.033, 0.33, 3.0], "600 K": [0.0022, 0.022, 0.22, 2.1], "900 K": [0.0018, 0.018, 0.18, 1.7]}, "conductivity_over_relaxation_time_by_axis_1e18_per_ohm_m_s": {"a": {"300 K": [0.0021, 0.021, 0.21, 1.9], "600 K": [0.0013, 0.013, 0.13, 1.2], "900 K": [0.001, 0.01, 0.1, 1.0]}, "c": {"300 K": [0.0057, 0.057, 0.56, 5.3], "600 K": [0.0041, 0.041, 0.41, 3.9], "900 K": [0.0032, 0.032, 0.32, 3.1]}}, "fermi_level_below_the_valence_band_top_eV": {"300 K": [-0.18, -0.12, -0.06, 0.0], "600 K": [-0.42, -0.3, -0.18, -0.05], "900 K": [-0.67, -0.49, -0.31, -0.13]}, "conductivity_mass_in_electron_masses": {"300 K": [8.5, 8.5, 8.6, 9.4], "600 K": [13, 13, 13, 13], "900 K": [16, 16, 16, 17]}, "seebeck_mass_in_electron_masses": {"300 K": [9.6, 9.6, 9.6, 9.1], "600 K": [7.8, 7.8, 7.8, 7.6], "900 K": [6.8, 6.8, 6.8, 6.6]}, "highest_power_factor_over_relaxation_time_1e10_W_per_m_K2_s": {"300 K": 11, "600 K": 14, "900 K": 14}, "doping_at_that_power_factor_per_cm3": {"300 K": 1e+21, "600 K": 1e+21, "900 K": 1e+21}, "seebeck_coefficient_at_that_power_factor_microvolt_per_K": {"300 K": 194, "600 K": 254, "900 K": 288}, "gap_of_these_bands_eV": 6.71}, "ground_state": {"method": "r²SCAN", "program": "dft", "energy_above_hull_meV_per_atom": 16, "magnetic_order": "none"}, "notes_on_the_results": {"notes": ["The holes are so heavy that they may hop rather than move in bands, which the calculation assumes.", "The bands are r²SCAN's, corrected by a fit to HSE06's own levels at 37 k-points. Near the edges the fit misses a point that is left out of it by about 3 meV, on average.", "The bands have a gap of 6.71 eV, against a gap of 5.59 eV in r²SCAN with spin–orbit coupling.", "Within 0.3 eV of their top, the valence bands have maxima at A (one valley, shared by 2 bands), at Z (one valley, shared by 2 bands, 0.04 eV lower) and at Z (one valley, shared by 2 bands, 0.20 eV lower). Valleys with a barrier of under 15 meV between them count as one.", "The highest power factor is sought among the dopings of 10¹⁷ to 10²¹ per cm³ that give the coefficient the carriers' own sign, and leave the Fermi level within 0.5 eV of the gap. At 300, 600 and 900 K it is still rising at one of those limits."]}, "run_times": {"this_property": ["r²SCAN+SOC single point with band energies, 4 runs (30 atoms, 45 k-points): from 17 s (bands at 7 k-points) to 63 s (bands at 62 k-points) on 16 vCPUs (AMD EPYC), summing to 2.0 min.", "Gaussian-process model of a hybrid's correction to the bands, 3 runs: 1 to 2 s each on 4 vCPUs (Intel Xeon), summing to 4 s.", "HSE06+SOC single point with band energies, 2 runs (30 atoms, 16 k-points, light settings): 3.8 min (bands at 12 k-points) and 4.4 min (bands at 18 k-points) on 16 vCPUs (AMD EPYC).", "BoltzTraP2, band interpolation and Boltzmann transport (30 atoms, 30 bands, 63 irreducible k-points): 6 s on 4 vCPUs (Intel Xeon).", "BoltzTraP2, band interpolation and search for valleys (30 atoms, 30 bands, 63 irreducible k-points): 2 s on 4 vCPUs (Intel Xeon).", "Together these used 2.7 vCPU-hours."]}}